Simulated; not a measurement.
{"property": "capture of carriers at a defect's level", "host": "α-Al₂O₃", "formula": "Al2O3", "space_group": "R-3c", "defect": "an interstitial H next to an interstitial O", "symbol": "H_i–O_i", "level": "(+2/+1)", "method": "Every value is calculated by DFT, and not measured, in our plane-wave PAW DFT code. Each is under its method's name: the screened hybrid HSE06; DD-r²SCAN, which is r²SCAN with a share of 1/ε∞ = 0.322 of unscreened exact exchange; the middle-range hybrid HISS; or plain r²SCAN, whose gap is too narrow. The cell has 190 sites, on r²SCAN's lattice, with one mean-value k-point and smooth cutoffs centred on 510 eV (HSE06 and HISS) and 540 eV (DD-r²SCAN and r²SCAN). Each charge's start came from a search of many sites, shapes and spins in r²SCAN and HSE06, on an earlier build. HSE06 relaxed those starts. To find two states that a downhill path joins, one charge's structure is then given the other charge and relaxed. Each method relaxed both states at those spins, and followed each along the line through the minima, with closed shells kept unpolarised. Lower electronic states were searched for at both minima's structures, and not at the other points. The points take a looser SCF tolerance than the default, which moved a test's energy by under 0.2 meV. Where the carrier leaves its orbital on the defect, the difference of the two curves is extended as a straight line. Levels have Kumagai and Oba's correction (Phys. Rev. B 89, 195205), and count from that method's own band edges. The ions beyond the cell are added, as a second vibration that a point charge displaces, to the relaxation energies, Huang–Rhys factors, light, barriers and cross-sections. Cross-sections follow Alkauskas, Yan and Van de Walle (Phys. Rev. B 90, 075202), on each method's anharmonic curves. All take HSE06's electron–phonon coupling with the bands within 26 meV of the edge, uncorrected for the cell's charge, and a point charge's Sommerfeld factor at HSE06's harmonic mean mass. That analysis is by our own code. There is no spin–orbit coupling, dispersion term, vibrational entropy or narrowing of the gap by vibrations.", "lab_check": {"result": "This kind missed most of the marks that were set before it was compared with measurements. Only its levels passed. The figures are HSE06's, mostly for Si, Ge and GaN, and no gate oxide or silicon nitride was checked.", "levels": "Passed in HSE06 and DD-r²SCAN, and missed in the other two. 55 of 57 were found, and missed by 0.13 eV on average (10% of the gap), and by up to 0.67. DD-r²SCAN's missed by 0.13, HISS's by 0.18 and r²SCAN's by 0.28. Differences within a host missed by 0.14 eV, which is 90% of their mean size, though those over 0.2 eV had the right sign in 93% of pairs. The only three in oxides (Ga₂O₃ and ZnO) were all about 0.4 eV too shallow (34 to 71% of their depth). HSE06's gaps of GaN and AlN are 8% too narrow, and the other hybrids' 5 to 16% too wide. Oxides' gaps may be further off.", "relaxation_energies": "Missed. 20 were too large by 0.17 eV on average (53% of the measured mean), as an offset and not a factor, and the other hybrids' were larger still. In GaN about 0.07 eV of that comes from how the measured ones are defined. Changes within a host were good to 28%, and those over 0.1 eV had the right sign in 96% of pairs. Ten phonon energies were 37% too low, largely as they leave out the ions beyond the cell.", "light": "Missed. All 16 energies were too low, by 0.45 eV on average (17%; DD-r²SCAN's missed by 12% and HISS's by 11%) and by up to 1.3 in ZnO, though changes over 0.2 eV within a host all had the right sign. Ten widths in GaN were within 11% on average, but their order was unreliable.", "cross_sections": "Missed badly. 30 of 44 got a value. The 16 that release under three times their relaxation energy were off by a median factor of 10, and by up to 10⁵. The other 14 were off by a median factor of about 6,000, and by up to 10¹⁰ or more, nearly all too low, as were all 7 at attractive centres.", "barriers": "Missed. The cross-sections' own had a value for only 11, which missed by 0.02 eV on average, or as much as their size. Of the 16 classical barriers on the curves, 8 were under 0.1 eV, and the rest were 0.12 to 2.3 eV. So a high barrier or a small cross-section here doesn't show that the real capture is slow."}, "known_error": "A random sample, of 69 levels of 25 defects, was repeated in HSE06 in a cell about twice as large, at one k-point. In gaps over 2 eV the levels moved by 0.3% of the gap on average, the relaxation energies by 1.5% of their mean and the barriers by 5% of theirs. In narrower gaps those were 1.3%, 7% and 27%, the last mostly in a few cases. Cross-sections typically moved under twofold, but at worst by over 10⁵ (in Ge). By the later, fuller set of those repeats, about one in nine distances between the minima, and one in seven Huang–Rhys factors, moved by 10% or more. Searching 26 crossings in all coordinates changed their barriers by about 20% of their mean, and lowered 5 by over 0.1 eV. In a small cell, VASP's HSE06 repeated 172 sums of the two relaxation energies to 0.3% of their mean in the wider gaps, and to 0.5% in the narrower. In one more it ended in another electronic state, and was 55% higher. A barrier that rests on an extended curve is rough. Searching 61 defects again, with three times the random moves, found a lower state at 7 of their 183 stable charges (4%).", "definitions": "Q is the mass-weighted distance along the straight line from the higher charge's minimum (x = 0) to the lower's (x = 1). A charge's relaxation energy is its energy at the other's structure above its own minimum. Its phonon energy is from the cell's curvature along Q about that minimum, and its Huang–Rhys factor counts the phonons in its relaxation. A barrier on the curves is the least classical energy at which the two states meet, with the carrier at its band's edge. Tunnelling or a crossing off the line can make a real activation energy far lower, and a repulsive centre's field adds to it. Marcus's is (released − λ)²/4λ, for the mean relaxation energy λ, where the two are within twofold. A capture is inverted if it releases more than the final charge's relaxation energy. Light's energies are vertical ones, between the level and that band's edge. They're given where they lie in the gap and both charges keep the carrier on the defect, and don't show that it glows. A width is at half height, for a Gaussian. It takes one vibration along the line for all those in the cell, and so is narrower than they would give wherever soft and stiff ones both take part. A cross-section is for direct capture by many phonons alone, into one final structure, and is the coefficient over √(3kT/m), with the density-of-states mass. It leaves out capture through excited or hydrogen-like states, other vibrations, Auger capture and light, so a real one can be far larger. The carrier is taken to be in its band, though many oxides trap holes by themselves. A host's atom between the sites, with an empty site beside it, has sometimes just swung aside by about 1 Å, with its bonds whole. A small v is a vacancy.", "notes_with_values_in_HSE06_unless_they_name_another_method": ["Some of these results are doubtful; see the notes after them."], "band_gap_eV": {"HSE06": 8.11, "DD-r²SCAN": 10.15, "HISS": 9.45, "r²SCAN": 7.15}, "level_above_valence_band_eV": {"HSE06": 0.78, "DD-r²SCAN": 1.71, "HISS": 1.21, "r²SCAN": 0.14}, "distance_between_the_minima_u½Å": {"HSE06": 2.55, "DD-r²SCAN": 2.61, "HISS": 2.59, "r²SCAN": 2.44}, "longest_move_of_an_atom_Å": {"HSE06": 0.33, "DD-r²SCAN": 0.33, "HISS": 0.35, "r²SCAN": 0.31}, "part_of_each_relaxation_energy_from_ions_beyond_the_cell_eV": 0.39, "states": [{"charge": 2, "net_spin_μB": 1, "structure_in_HSE06": "One H lies between the sites, with 1 O at 0.99 Å. One O lies 0.99 Å from a 4-fold site of O, with 1 O at 1.32 Å and 1 Al at 1.80 Å. Those two atoms are 3.35 Å apart. Of the host's other atoms, these have drawn apart: O–Al from 1.86 to 2.50 Å.", "relaxation_is_a_rough_one_from_an_extended_curve_in": "HSE06 and r²SCAN", "relaxation_energy_eV": {"HSE06": 1.53, "DD-r²SCAN": 1.77, "HISS": 1.77, "r²SCAN": 1.21}, "phonon_energy_meV": {"HSE06": 41, "DD-r²SCAN": 43, "HISS": 42, "r²SCAN": 38}, "Huang_Rhys_factor": {"HSE06": 31.0, "DD-r²SCAN": 36.0, "HISS": 36.0, "r²SCAN": 25.0}}, {"charge": 1, "net_spin_μB": 0, "structure_in_HSE06": "One H lies between the sites, with 1 O at 0.98 Å. One O lies 0.93 Å from a 4-fold site of O, with 1 O at 1.40 Å and 2 Al at 1.77 to 1.93 Å. Those two atoms are 3.29 Å apart. Of the host's other atoms, these have drawn apart: O–Al from 1.86 to 2.57 Å.", "relaxation_energy_eV": {"HSE06": 1.8, "DD-r²SCAN": 1.95, "HISS": 1.98, "r²SCAN": 1.57}, "phonon_energy_meV": {"HSE06": 57, "DD-r²SCAN": 58, "HISS": 61, "r²SCAN": 52}, "Huang_Rhys_factor": {"HSE06": 28.0, "DD-r²SCAN": 30.0, "HISS": 30.0, "r²SCAN": 26.0}}], "electron_capture": {"reaction": "H_i–O_i(+2) + e⁻ → H_i–O_i(+1)", "centre": "attractive", "energy_released_eV": {"HSE06": 7.33, "DD-r²SCAN": 8.44, "HISS": 8.23, "r²SCAN": 7.01}, "barrier_on_the_curves_eV": {"HSE06": "over 2.5", "DD-r²SCAN": "over 2.5", "HISS": "over 2.5", "r²SCAN": "over 2.5"}, "Marcus's_barrier_eV": {"HSE06": "over 2.5", "DD-r²SCAN": "over 2.5", "HISS": "over 2.5", "r²SCAN": "over 2.5"}, "emitted_light_eV": {"HSE06": 5.53, "DD-r²SCAN": 6.49, "HISS": 6.25, "r²SCAN": 5.44}, "its_width_at_0_K_eV": {"HSE06": 0.65, "DD-r²SCAN": 0.67, "HISS": 0.66, "r²SCAN": 0.65}, "doubts_on_the_cross_section": "In HSE06 the capture releases over three times its relaxation energy, where one vibration gives far too little, and other routes usually take over. An attractive centre often captures much faster through its hydrogen-like states.", "direct_multiphonon_cross_section_at_300_K_cm²": {"HSE06": "under 1e-24", "DD-r²SCAN": "under 1e-24", "HISS": "under 1e-24", "r²SCAN": "under 1e-24"}, "in_HSE06": {"coupling_eV_per_u½Å": 0.12, "coupling_taken_at": "H_i–O_i(+2)", "Sommerfeld_factor_at_300_K": 20.0}}, "hole_capture": {"reaction": "H_i–O_i(+1) + h⁺ → H_i–O_i(+2)", "centre": "repulsive", "energy_released_eV": {"HSE06": 0.78, "DD-r²SCAN": 1.71, "HISS": 1.21, "r²SCAN": 0.14}, "barrier_rests_on_an_extended_curve_in": "HSE06 and r²SCAN", "barrier_on_the_curves_eV": {"DD-r²SCAN": 0.0, "HISS": 0.06}, "Marcus's_barrier_eV": {"HSE06": 0.12, "DD-r²SCAN": 0.0, "HISS": 0.06, "r²SCAN": 0.28}, "absorbed_light_that_frees_the_carrier_eV": {"HSE06": 2.58, "DD-r²SCAN": 3.66, "HISS": 3.2, "r²SCAN": 1.71}, "direct_multiphonon_cross_section_at_300_K_cm²": {"HSE06": 1.3e-20, "DD-r²SCAN": 4.9e-19, "HISS": 8.2e-20, "r²SCAN": 2.1e-23}, "its_range_among_the_hybrids_in_decades": 1.6, "in_HSE06": {"coupling_eV_per_u½Å": 0.0048, "coupling_taken_at": "H_i–O_i(+2)", "Sommerfeld_factor_at_300_K": 0.0013, "coefficient_at_300_K_cm³_per_s": 1e-13, "cross_section_cm²": {"150 K": 9e-22, "450 K": 5.7e-20}, "its_activation_energy_near_300_K_eV": 0.1}}, "agreement_between_methods": {"the_level_lies": {"in the gap's lower half": "HSE06, DD-r²SCAN, HISS and r²SCAN"}, "the_lower_barrier_on_the_curves_is": {"the hole's": "HSE06, DD-r²SCAN, HISS and r²SCAN"}, "the_electron's_capture_is": {"inverted": "HSE06, DD-r²SCAN, HISS and r²SCAN"}, "the_hole's_capture_is": {"not inverted": "HSE06, DD-r²SCAN, HISS and r²SCAN"}, "range_of_λ_among_the_hybrids_as_percent_of_its_mean": 12}, "atoms_in_HSE06": {"orbital_that_takes_the_carrier": "By Löwdin's projections at x = 0.5 and one k-point, which can make like atoms differ, it has 48% on O1 (mostly p), 21% on O3 (mostly p) and 9% on O6 (mostly p), and 2% on the half of the atoms that is furthest from the defect.", "bonds_and_near_distances_that_change_most_Å_from_+2_to_+1": ["O1–Al5 2.359 → 1.929", "O3–Al6 2.150 → 1.851", "O3–Al7 2.037 → 1.864", "O9–Al5 1.801 → 1.888", "O3–O1 1.319 → 1.404", "Al6–O10 1.959 → 2.033"], "columns": "atom | place at x = 0, in Å from the defect's middle | move to x = 1, in Å | moments at x = 0 and 1, in μB | Bader charges likewise", "nearest_atoms": ["H1 | 0.04 -1.03 -1.32 | 0.11 0.01 -0.05 | 0.00 0.00 | 0.62 0.62", "O1 | -0.04 1.03 1.32 | -0.17 -0.25 0.05 | 0.50 0.00 | -0.41 -0.84", "O2 | -0.06 -0.39 -0.58 | 0.05 -0.02 -0.04 | 0.00 0.00 | -1.55 -1.54", "O3 | -1.27 1.10 1.79 | -0.15 0.29 -0.06 | 0.23 0.00 | -0.72 -0.98", "O4 | -0.89 -1.68 -2.58 | 0.00 -0.01 -0.01 | 0.00 0.00 | -1.70 -1.71", "Al1 | 1.04 1.16 2.76 | -0.07 -0.07 -0.10 | 0.01 0.00 | 2.58 2.59", "Al2 | -1.75 -0.19 -1.87 | 0.01 -0.01 0.04 | 0.00 0.00 | 2.58 2.58", "Al3 | 0.83 -1.70 0.53 | 0.01 0.00 0.01 | 0.00 0.00 | 2.59 2.59", "O5 | 1.48 -0.12 -2.61 | 0.01 0.00 -0.02 | 0.00 0.00 | -1.72 -1.72", "O6 | 1.58 -0.41 1.82 | 0.04 -0.05 -0.02 | 0.11 0.00 | -1.63 -1.71", "O7 | 0.01 -3.08 -0.42 | 0.01 -0.01 0.00 | 0.00 0.00 | -1.72 -1.72", "O8 | -0.03 2.60 -0.42 | 0.01 0.03 0.00 | 0.05 0.00 | -1.68 -1.72", "Al4 | 0.79 1.20 -1.33 | -0.01 0.01 0.03 | 0.00 0.00 | 2.59 2.59", "Al5 | -1.83 -0.42 0.83 | 0.12 0.09 0.08 | 0.01 0.00 | 2.59 2.60", "Al6 | -1.74 2.59 0.32 | 0.01 0.00 0.04 | 0.01 0.00 | 2.59 2.59", "O9 | -2.41 -1.51 -0.48 | 0.06 0.03 0.04 | 0.00 0.00 | -1.73 -1.73", "Al7 | -1.67 2.57 3.15 | 0.00 0.02 -0.01 | 0.00 0.00 | 2.59 2.59", "O10 | -3.11 2.52 1.72 | -0.09 0.08 0.04 | 0.03 0.00 | -1.70 -1.69"]}, "curves_in_HSE06": {"columns": "x | Q in u½Å | the cell's energy in eV above its own minimum, of H_i–O_i(+2) | of H_i–O_i(+1). Brackets mark a point that the curve leaves out, as one charge's electrons are changing their state there or before it, and a dash one that wasn't obtained.", "points": ["-1.17 | -2.98 | 2.611 | 5.444", "-0.89 | -2.28 | 1.424 | 4.050", "-0.62 | -1.59 | 0.637 | 3.009", "-0.35 | -0.89 | 0.177 | 2.198", "0.00 | 0.00 | 0.000 | 1.406", "0.25 | 0.64 | 0.075 | 0.911", "0.50 | 1.28 | 0.285 | 0.471", "0.75 | 1.92 | 0.621 | 0.136", "1.00 | 2.55 | (1.050) | 0.000", "1.26 | 3.22 | (1.429) | 0.196", "1.45 | 3.71 | – | 0.627", "1.65 | 4.22 | – | 1.428", "1.85 | 4.73 | – | 2.635"]}, "host_crystal": {"primitive_cell_Å": ["-4.7596 0.0000 0.0000", "2.3798 -4.1219 0.0000", "-2.3798 1.3740 4.3321"], "supercell_matrix": [[-2, -3, -1], [0, 2, -1], [3, 0, -1]], "nearest_image_Å": 12.7, "means_over_directions_in_r²SCAN": {"optical_permittivity": 3.1, "static_permittivity": 10.1, "mean_longitudinal_optical_phonon_meV": 108}, "masses_of_one_band_and_valley_in_HSE06": {"electron": {"density_of_states": 0.38, "harmonic_mean": 0.38}, "hole": {"density_of_states": 2.1, "harmonic_mean": 0.9}}}, "notes_on_the_results": {"notes_with_values_in_HSE06_unless_they_name_another_method": ["The search for starts, in HSE06 or r²SCAN, met a state a little under its own lowest H_i–O_i(+2), at this charge or another, in which the host had rearranged further or another defect had formed. That state wasn't taken as a start.", "This H_i–O_i(+1) lies 0.07 eV above the lowest that was found at that charge, and so is metastable. The level between the two charges' lowest states is at 0.71 eV from the valence band's edge.", "In the search for starts this pair at +2 lay above its separated parts at every Fermi level, so there it isn't bound, and would last only while they can't move."]}, "run_times": ["HSE06 relaxation and search for lower electronic states in our DFT code, 4 runs (192 atoms): 20 to 41 s each on one H100.", "HSE06 in our DFT code: both charges' relaxations, the points of both curves, and the searches for lower electronic states (192 atoms): 156 s on one H100.", "HSE06 relaxation of the perfect supercell, and band edges in the primitive cell, in our DFT code (190 atoms): 22 s on one H200.", "HSE06 electron–phonon couplings with the band edges in our DFT code (192 atoms): 109 s on one H100.", "DD-r²SCAN in our DFT code: both charges' relaxations, the points of both curves, and the searches for lower electronic states (192 atoms): 188 s on one H100.", "DD-r²SCAN relaxation of the perfect supercell, and band edges in the primitive cell, in our DFT code (190 atoms): 14 s on one H200.", "HISS in our DFT code: both charges' relaxations, the points of both curves, and the searches for lower electronic states (192 atoms): 229 s on one H100.", "HISS relaxation of the perfect supercell, and band edges in the primitive cell, in our DFT code (190 atoms): 28 s on one H200.", "r²SCAN in our DFT code: both charges' relaxations, the points of both curves, and the searches for lower electronic states (192 atoms): 544 s on 32 vCPUs (Intel Xeon 6975P-C).", "r²SCAN relaxation of the perfect supercell, and band edges in the primitive cell, in our DFT code (190 atoms): 12 s on 32 vCPUs (AMD EPYC)."]}